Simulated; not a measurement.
{"material": "amorphous Al₀.₉Hf₀.₁O₁.₁₃N₀.₂₈ on Si", "family": "amorphous insulators on silicon, germanium and other cubic channels", "design": {"channel": "Si", "host": "Al", "guest": "Hf", "share": 0.1, "nitrogen": 0.2}, "what": "one periodic stack of amorphous Al₀.₉Hf₀.₁O₁.₁₃N₀.₂₈ and Si(001), with two interfaces", "formula": "Al51Hf6N19O76Si88", "method": "A stack is periodic, with two abrupt interfaces on Si(001), and has no native oxide, interlayer, hydrogen or fixed charge. The insulator has just enough extra anions to take the electrons of the faces' cut bonds. The insulator was melted and quenched between the faces by the learned potential PET-MAD, with every mass set to 25 u, under restraints that keep the channel whole, its back bonds free of anions, the anions apart and the film unpolarised. Then r²SCAN relaxed it for up to about eight steps at one k-point, with the channel's inner planes held, and lined up the two sides by the potentials at their atoms. The insulator's edges are medians over 6 cells of the glass alone, which PET-MAD quenched and r²SCAN relaxed. They are from PBE0 with 1/ε∞ of exact exchange, in one snapshot of PET-MAD's zero-point and 300 K vibrations. The channel's edges are HSE06's at r²SCAN's lattice, with the valence edge raised as spin–orbit coupling raises r²SCAN's. The code is our DFT code, but for the channel's lattice and spin–orbit shift and the glass's ε∞, which are VASP's.", "check_against_measurements": {"summary": "This method failed its check, against internal photoemission from one group on 12 channels and photoemission from seven groups on silicon. Between channels, a change in the insulator's conduction edge over the channel's valence edge was 0.68 eV off (root mean square), where 0.5 was allowed and predicting no change gives 0.70. A change of insulator was 0.69 eV off for electrons, against 0.64, and 0.87 for holes, against 0.92. Without silica, both were about twice as far off as predicting no change. Against internal photoemission, the conduction edges of insulators other than silica lay 0.5 eV too low on silicon, on average, and 0.5 eV too high on germanium. Barriers for holes were 0.7 eV too high on average, and Al₂O₃'s and HfO₂'s on silicon 0.9 to 2.3 eV too high. Nine of the alloy channels weren't compared, SiGe among them. The channel's gap, which the barrier for electrons subtracts, is unchecked, as are the density, the permittivity and the bonds.", "properties": {}}, "caveats": ["The potential feels no long-range field, and it sets where the ions near the interface end up, and so the interface's dipole. Melting eight pairs again in r²SCAN moved their mean barriers by up to 0.7 eV, and the standard errors leave that out.", "A stack has a gap if r²SCAN gives it over 0.3 eV at its one k-point. The others are averaged in, and the mean is unsound if they are the majority.", "By our own rule, a cell is partly crystallised if its cations' strongest Bragg peak is over half a perfect crystal's. Glassy ones have 0.15 to 0.4 of it, and some lie between.", "The hybrid's gaps of these glasses can miss those of real films by about 2 eV either way. Silica's is 9.9 eV against a measured 8.9 (Afanas'ev and Stesmans, 2000)."], "why_null": "On silicon, melts by this potential put the conduction edges of Al₂O₃, AlN and ZrO₂ 0.9 to 1.7 eV below those from internal photoemission, so such melts' barriers are left null where the cations are mostly Al or mostly Zr.", "against_photoemission": "This very pair wasn't compared. In the check's Al₂O₃ on Si, the insulator's conduction edge over the channel's valence edge is 1.37 eV below the median of 4 series of measurements (whose values span 0.6 eV), and the barrier for holes is 1.87 eV above the median of 6 series of measurements (whose values span 1.0 eV). Nitrogen moves the valence edge, and this design may miss by another amount.", "this_stack": {"electron_barrier_ev": null, "hole_barrier_ev": null, "r2scan_gap_at_one_k_point_ev": 0.414}, "mean_of_all_stacks": {"electron_barrier_ev": null, "hole_barrier_ev": null, "percent_with_a_gap": 100.0}, "partly_crystallised": false, "strongest_bragg_peak_of_the_cations": 0.296, "mean_atom_of_the_channel_faces": {"bonds_to_insulator_anions": 1.938, "bonds_to_insulator_cations": 0.0, "bonds_along_the_face": 0.0, "share_with_under_four_bonds": 0.062}, "largest_force_left_ev_angstrom": 0.061, "quench_ps": 13.8, "structure_from_learned_potential": {"lattice_angstrom": [[10.88, 0.0, 0.0], [0.0, 10.88, 0.0], [0.0, 0.0, 30.965]], "sites_fractional": [["Si", 0.0208, 0.031, 0.4423], ["Si", 0.2409, 0.2297, 0.4335], ["Si", 0.0446, 0.5143, 0.4445], ["Si", 0.2469, 0.7342, 0.4438], ["Si", 0.531, 0.0347, 0.4431], ["Si", 0.7221, 0.2453, 0.4407], ["Si", 0.5069, 0.5291, 0.4389], ["Si", 0.7134, 0.7076, 0.4357], ["Si", 0.1341, 0.3795, 0.394], ["Si", 0.3849, 0.1198, 0.3935], ["Si", 0.1265, 0.8772, 0.4011], ["Si", 0.3799, 0.6403, 0.3926], ["Si", 0.6158, 0.3807, 0.3958], ["Si", 0.8712, 0.1326, 0.3989], ["Si", 0.6315, 0.8808, 0.3992], ["Si", 0.8831, 0.6174, 0.4015], ["Si", 0.9993, 0.2535, 0.3527], ["Si", 0.2508, 0.9951, 0.3526], ["Si", 0.0006, 0.7516, 0.3551], ["Si", 0.257, 0.5059, 0.3508], ["Si", 0.5, 0.2526, 0.3505], ["Si", 0.7557, 0.0018, 0.3531], ["Si", 0.5071, 0.761, 0.351], ["Si", 0.7514, 0.5003, 0.3535], ["Si", 0.125, 0.125, 0.3074], ["Si", 0.375, 0.375, 0.3074], ["Si", 0.125, 0.625, 0.3074], ["Si", 0.375, 0.875, 0.3074], ["Si", 0.625, 0.125, 0.3074], ["Si", 0.875, 0.375, 0.3074], ["Si", 0.625, 0.625, 0.3074], ["Si", 0.875, 0.875, 0.3074], ["Si", 0.0, 0.0, 0.2635], ["Si", 0.25, 0.25, 0.2635], ["Si", 0.0, 0.5, 0.2635], ["Si", 0.25, 0.75, 0.2635], ["Si", 0.5, 0.0, 0.2635], ["Si", 0.75, 0.25, 0.2635], ["Si", 0.5, 0.5, 0.2635], ["Si", 0.75, 0.75, 0.2635], ["Si", 0.125, 0.375, 0.2196], ["Si", 0.375, 0.125, 0.2196], ["Si", 0.125, 0.875, 0.2196], ["Si", 0.375, 0.625, 0.2196], ["Si", 0.625, 0.375, 0.2196], ["Si", 0.875, 0.125, 0.2196], ["Si", 0.625, 0.875, 0.2196], ["Si", 0.875, 0.625, 0.2196], ["Si", 0.0, 0.25, 0.1757], ["Si", 0.25, 0.0, 0.1757], ["Si", 0.0, 0.75, 0.1757], ["Si", 0.25, 0.5, 0.1757], ["Si", 0.5, 0.25, 0.1757], ["Si", 0.75, 0.0, 0.1757], ["Si", 0.5, 0.75, 0.1757], ["Si", 0.75, 0.5, 0.1757], ["Si", 0.125, 0.125, 0.1318], ["Si", 0.375, 0.375, 0.1318], ["Si", 0.125, 0.625, 0.1318], ["Si", 0.375, 0.875, 0.1318], ["Si", 0.625, 0.125, 0.1318], ["Si", 0.875, 0.375, 0.1318], ["Si", 0.625, 0.625, 0.1318], ["Si", 0.875, 0.875, 0.1318], ["Si", 0.0032, 0.9978, 0.0859], ["Si", 0.2456, 0.2549, 0.0883], ["Si", 0.9919, 0.5075, 0.0895], ["Si", 0.2482, 0.7563, 0.0837], ["Si", 0.499, 0.0009, 0.0898], ["Si", 0.7474, 0.2523, 0.089], ["Si", 0.4986, 0.5055, 0.0844], ["Si", 0.75, 0.7468, 0.0854], ["Si", 0.1103, 0.38, 0.0474], ["Si", 0.3832, 0.1365, 0.0476], ["Si", 0.1228, 0.8837, 0.0348], ["Si", 0.3798, 0.6378, 0.0375], ["Si", 0.6306, 0.3776, 0.0426], ["Si", 0.8719, 0.1258, 0.0466], ["Si", 0.6189, 0.8758, 0.0452], ["Si", 0.8798, 0.6256, 0.0391], ["Si", 0.9686, 0.2693, 0.0023], ["Si", 0.2742, 0.0167, 0.9994], ["Si", 0.0218, 0.7239, 0.9896], ["Si", 0.2231, 0.5179, 0.0061], ["Si", 0.5359, 0.2238, 0.0011], ["Si", 0.7375, 0.0089, 0.0041], ["Si", 0.4788, 0.8023, 0.9921], ["Si", 0.7684, 0.4811, 0.996], ["Al", 0.1006, 0.4129, 0.5412], ["Al", 0.8494, 0.2673, 0.7763], ["Al", 0.3348, 0.5903, 0.5119], ["Al", 0.8736, 0.3425, 0.9103], ["O", 0.6456, 0.9269, 0.6213], ["Al", 0.0576, 0.2188, 0.5942], ["N", 0.8165, 0.1395, 0.6456], ["Al", 0.8496, 0.5569, 0.76], ["Al", 0.3429, 0.526, 0.5934], ["Al", 0.6125, 0.1724, 0.5261], ["Al", 0.1018, 0.5769, 0.7278], ["O", 0.8187, 0.4899, 0.8798], ["O", 0.2311, 0.5149, 0.5497], ["O", 0.0253, 0.4212, 0.9064], ["O", 0.7306, 0.2569, 0.8971], ["O", 0.0911, 0.8694, 0.64], ["N", 0.9769, 0.3692, 0.5841], ["O", 0.4517, 0.1729, 0.5453], ["Al", 0.7, 0.1017, 0.606], ["Al", 0.1681, 0.0218, 0.632], ["O", 0.3093, 0.3902, 0.6296], ["Al", 0.4479, 0.0661, 0.5899], ["O", 0.707, 0.6594, 0.6313], ["Al", 0.5598, 0.2909, 0.8132], ["O", 0.4659, 0.337, 0.7622], ["N", 0.6218, 0.1478, 0.4667], ["Al", 0.7955, 0.3771, 0.5874], ["Al", 0.7968, 0.8101, 0.8186], ["O", 0.0892, 0.8209, 0.5531], ["O", 0.5088, 0.7057, 0.7843], ["Al", 0.8288, 0.7906, 0.7226], ["Al", 0.3215, 0.2725, 0.9486], ["Al", 0.537, 0.1773, 0.6842], ["N", 0.9068, 0.8345, 0.772], ["Al", 0.0624, 0.178, 0.7035], ["O", 0.3982, 0.7904, 0.8548], ["O", 0.3032, 0.1011, 0.6093], ["Al", 0.6542, 0.0489, 0.7655], ["O", 0.0682, 0.9297, 0.8956], ["Al", 0.8036, 0.2801, 0.6783], ["N", 0.0085, 0.5709, 0.7774], ["Hf", 0.0938, 0.1012, 0.9113], ["N", 0.3726, 0.9655, 0.7897], ["Al", 0.9748, 0.4842, 0.6312], ["O", 0.1804, 0.7558, 0.819], ["Hf", 0.3311, 0.0711, 0.7345], ["Al", 0.2736, 0.645, 0.8469], ["Al", 0.0885, 0.9696, 0.5354], ["O", 0.9444, 0.1898, 0.8871], ["N", 0.9218, 0.1253, 0.8004], ["O", 0.0309, 0.1902, 0.9651], ["O", 0.921, 0.251, 0.7192], ["N", 0.2525, 0.9794, 0.6881], ["N", 0.4838, 0.2529, 0.9512], ["O", 0.6441, 0.91, 0.8019], ["Al", 0.8584, 0.0244, 0.6838], ["O", 0.8494, 0.9319, 0.8566], ["O", 0.3669, 0.5415, 0.8143], ["O", 0.112, 0.7416, 0.728], ["Al", 0.7352, 0.5563, 0.6732], ["O", 0.6399, 0.1182, 0.9914], ["O", 0.67, 0.79, 0.7081], ["O", 0.3797, 0.2136, 0.6887], ["O", 0.8466, 0.8173, 0.5932], ["O", 0.7073, 0.5475, 0.9552], ["O", 0.4704, 0.9614, 0.4823], ["Al", 0.4856, 0.8558, 0.8081], ["Al", 0.9487, 0.9947, 0.7663], ["O", 0.7417, 0.6636, 0.7857], ["Al", 0.4531, 0.7037, 0.902], ["Hf", 0.9811, 0.51, 0.8457], ["O", 0.9587, 0.626, 0.604], ["O", 0.1102, 0.9846, 0.7871], ["O", 0.2554, 0.4974, 0.7288], ["O", 0.9677, 0.7492, 0.9424], ["Al", 0.2922, 0.1795, 0.5263], ["N", 0.4788, 0.2347, 0.858], ["N", 0.6918, 0.1938, 0.7974], ["O", 0.2461, 0.0184, 0.5224], ["O", 0.7733, 0.3276, 0.4812], ["O", 0.4582, 0.5726, 0.5542], ["O", 0.1553, 0.5388, 0.8583], ["Al", 0.2551, 0.5012, 0.6695], ["O", 0.6612, 0.0356, 0.5529], ["O", 0.2567, 0.32, 0.8994], ["O", 0.61, 0.4491, 0.8042], ["O", 0.4099, 0.491, 0.4762], ["O", 0.2482, 0.3231, 0.8091], ["O", 0.5678, 0.6091, 0.8748], ["Al", 0.2847, 0.2343, 0.6437], ["O", 0.3661, 0.904, 0.9864], ["N", 0.8136, 0.4262, 0.6471], ["O", 0.9908, 0.9978, 0.4918], ["O", 0.1511, 0.6179, 0.4532], ["Al", 0.1907, 0.4698, 0.9099], ["N", 0.0067, 0.4606, 0.4943], ["O", 0.613, 0.5433, 0.7143], ["O", 0.4479, 0.9137, 0.5664], ["O", 0.318, 0.6128, 0.9034], ["Al", 0.3291, 0.4235, 0.7752], ["O", 0.1285, 0.6155, 0.9821], ["Al", 0.7157, 0.6016, 0.9022], ["O", 0.703, 0.2513, 0.5697], ["O", 0.3138, 0.6171, 0.6381], ["O", 0.1714, 0.1891, 0.7455], ["Al", 0.8458, 0.4486, 0.5049], ["O", 0.8504, 0.6272, 0.7079], ["O", 0.5315, 0.0701, 0.7275], ["Al", 0.1269, 0.8746, 0.696], ["Al", 0.0374, 0.7379, 0.7903], ["Al", 0.7412, 0.8166, 0.6419], ["Al", 0.9356, 0.8216, 0.8921], ["O", 0.6471, 0.2888, 0.7001], ["Al", 0.6184, 0.4, 0.7441], ["Al", 0.0085, 0.7872, 0.5988], ["O", 0.9678, 0.3473, 0.8126], ["Hf", 0.2318, 0.9373, 0.8297], ["Al", 0.6113, 0.8851, 0.5666], ["N", 0.5388, 0.7899, 0.9417], ["N", 0.3154, 0.75, 0.4936], ["Al", 0.526, 0.5745, 0.8213], ["Hf", 0.0952, 0.1965, 0.8065], ["O", 0.5478, 0.1368, 0.6288], ["N", 0.2024, 0.1174, 0.8558], ["O", 0.64, 0.035, 0.8935], ["N", 0.1205, 0.1984, 0.6498], ["O", 0.301, 0.2632, 0.4792], ["Al", 0.3181, 0.2464, 0.8538], ["O", 0.1736, 0.2653, 0.5536], ["O", 0.0098, 0.0174, 0.7098], ["Al", 0.3602, 0.8986, 0.5159], ["O", 0.7549, 0.7615, 0.8928], ["N", 0.6217, 0.6141, 0.4673], ["O", 0.6595, 0.74, 0.5497], ["O", 0.0869, 0.5078, 0.6738], ["Hf", 0.7962, 0.1116, 0.8546], ["O", 0.0625, 0.0582, 0.5836], ["O", 0.2524, 0.1141, 0.9566], ["O", 0.9447, 0.7131, 0.8452], ["O", 0.7767, 0.9377, 0.9603], ["Al", 0.6183, 0.684, 0.7447], ["Al", 0.7972, 0.6629, 0.5807], ["Al", 0.6699, 0.8881, 0.9206], ["N", 0.7558, 0.5152, 0.5498], ["Al", 0.576, 0.1939, 0.9042], ["O", 0.8647, 0.3653, 0.9741], ["O", 0.2573, 0.424, 0.9654], ["O", 0.8654, 0.8651, 0.674], ["Al", 0.6075, 0.5983, 0.5286], ["O", 0.7867, 0.0204, 0.7346], ["O", 0.7861, 0.4104, 0.7536], ["O", 0.126, 0.1378, 0.4438]]}, "structure_after_r2scan": {"lattice_angstrom": [[10.88, 0.0, 0.0], [0.0, 10.88, 0.0], [0.0, 0.0, 30.965]], "sites_fractional": [["Si", 0.0229, 0.0246, 0.4416], ["Si", 0.2424, 0.2235, 0.4338], ["Si", 0.0435, 0.5064, 0.4445], ["Si", 0.2465, 0.7255, 0.4436], ["Si", 0.5291, 0.0256, 0.4427], ["Si", 0.7215, 0.2353, 0.4412], ["Si", 0.5058, 0.5201, 0.4381], ["Si", 0.7108, 0.6971, 0.4343], ["Si", 0.1351, 0.3739, 0.3945], ["Si", 0.3863, 0.1162, 0.3934], ["Si", 0.1295, 0.8724, 0.4011], ["Si", 0.3804, 0.6346, 0.3924], ["Si", 0.615, 0.3719, 0.3965], ["Si", 0.8716, 0.1266, 0.3993], ["Si", 0.6295, 0.8736, 0.3984], ["Si", 0.8862, 0.6136, 0.4017], ["Si", 0.9984, 0.2505, 0.3529], ["Si", 0.2506, 0.9942, 0.3524], ["Si", 0.0011, 0.7502, 0.3547], ["Si", 0.2547, 0.5026, 0.3507], ["Si", 0.4983, 0.2499, 0.35], ["Si", 0.7542, 0.9991, 0.3528], ["Si", 0.5037, 0.7572, 0.3502], ["Si", 0.7474, 0.4982, 0.3543], ["Si", 0.125, 0.125, 0.3074], ["Si", 0.375, 0.375, 0.3074], ["Si", 0.125, 0.625, 0.3074], ["Si", 0.375, 0.875, 0.3074], ["Si", 0.625, 0.125, 0.3074], ["Si", 0.875, 0.375, 0.3074], ["Si", 0.625, 0.625, 0.3074], ["Si", 0.875, 0.875, 0.3074], ["Si", 0.0, 0.0, 0.2635], ["Si", 0.25, 0.25, 0.2635], ["Si", 0.0, 0.5, 0.2635], ["Si", 0.25, 0.75, 0.2635], ["Si", 0.5, 0.0, 0.2635], ["Si", 0.75, 0.25, 0.2635], ["Si", 0.5, 0.5, 0.2635], ["Si", 0.75, 0.75, 0.2635], ["Si", 0.125, 0.375, 0.2196], ["Si", 0.375, 0.125, 0.2196], ["Si", 0.125, 0.875, 0.2196], ["Si", 0.375, 0.625, 0.2196], ["Si", 0.625, 0.375, 0.2196], ["Si", 0.875, 0.125, 0.2196], ["Si", 0.625, 0.875, 0.2196], ["Si", 0.875, 0.625, 0.2196], ["Si", 0.0, 0.25, 0.1757], ["Si", 0.25, 0.0, 0.1757], ["Si", 0.0, 0.75, 0.1757], ["Si", 0.25, 0.5, 0.1757], ["Si", 0.5, 0.25, 0.1757], ["Si", 0.75, 0.0, 0.1757], ["Si", 0.5, 0.75, 0.1757], ["Si", 0.75, 0.5, 0.1757], ["Si", 0.125, 0.125, 0.1318], ["Si", 0.375, 0.375, 0.1318], ["Si", 0.125, 0.625, 0.1318], ["Si", 0.375, 0.875, 0.1318], ["Si", 0.625, 0.125, 0.1318], ["Si", 0.875, 0.375, 0.1318], ["Si", 0.625, 0.625, 0.1318], ["Si", 0.875, 0.875, 0.1318], ["Si", 0.0026, 0.9972, 0.0858], ["Si", 0.2465, 0.2533, 0.0883], ["Si", 0.9925, 0.506, 0.0895], ["Si", 0.2488, 0.7542, 0.0838], ["Si", 0.5007, 0.9987, 0.0898], ["Si", 0.7489, 0.2496, 0.0882], ["Si", 0.4992, 0.5034, 0.0845], ["Si", 0.7499, 0.7458, 0.0855], ["Si", 0.1091, 0.3763, 0.0475], ["Si", 0.3831, 0.1328, 0.0477], ["Si", 0.1219, 0.8799, 0.0352], ["Si", 0.3782, 0.633, 0.0372], ["Si", 0.6288, 0.3738, 0.042], ["Si", 0.8694, 0.1189, 0.0448], ["Si", 0.6171, 0.8707, 0.0447], ["Si", 0.8775, 0.6223, 0.0389], ["Si", 0.9691, 0.265, 0.0025], ["Si", 0.2764, 0.0079, 0.0006], ["Si", 0.0198, 0.7201, 0.9906], ["Si", 0.22, 0.5141, 0.0059], ["Si", 0.5352, 0.2183, 0.0007], ["Si", 0.7327, 0.0008, 0.0019], ["Si", 0.4772, 0.7939, 0.992], ["Si", 0.7674, 0.4772, 0.9956], ["Al", 0.0994, 0.399, 0.5409], ["Al", 0.8443, 0.2502, 0.7774], ["Al", 0.334, 0.5784, 0.5123], ["Al", 0.8705, 0.3305, 0.9116], ["O", 0.6375, 0.9074, 0.6236], ["Al", 0.0566, 0.205, 0.5943], ["N", 0.8106, 0.1191, 0.6477], ["Al", 0.8446, 0.5373, 0.7603], ["Al", 0.3413, 0.5099, 0.5936], ["Al", 0.6111, 0.154, 0.5269], ["Al", 0.0952, 0.563, 0.7283], ["O", 0.8105, 0.4739, 0.8787], ["O", 0.2306, 0.5004, 0.5498], ["O", 0.0186, 0.4142, 0.9074], ["O", 0.7294, 0.2417, 0.8984], ["O", 0.0845, 0.8564, 0.6408], ["N", 0.9746, 0.355, 0.5837], ["O", 0.4497, 0.1561, 0.5459], ["Al", 0.6966, 0.0833, 0.6074], ["Al", 0.1634, 0.0064, 0.6327], ["O", 0.3068, 0.3735, 0.63], ["Al", 0.4447, 0.0494, 0.5905], ["O", 0.7014, 0.6408, 0.6328], ["Al", 0.5552, 0.2762, 0.8137], ["O", 0.4601, 0.3207, 0.7621], ["N", 0.6224, 0.1356, 0.4671], ["Al", 0.7927, 0.3606, 0.5874], ["Al", 0.7885, 0.7933, 0.8259], ["O", 0.0773, 0.8077, 0.5534], ["O", 0.5069, 0.6892, 0.7858], ["Al", 0.8211, 0.7714, 0.7273], ["Al", 0.3179, 0.2661, 0.9503], ["Al", 0.5341, 0.1588, 0.6851], ["N", 0.8993, 0.8191, 0.777], ["Al", 0.0587, 0.1596, 0.7041], ["O", 0.3944, 0.7717, 0.8553], ["O", 0.3005, 0.0832, 0.6104], ["Al", 0.6496, 0.0326, 0.7677], ["O", 0.09, 0.9193, 0.8954], ["Al", 0.7999, 0.262, 0.6792], ["N", 0.0028, 0.5561, 0.7783], ["Hf", 0.1007, 0.0964, 0.9119], ["N", 0.3707, 0.9492, 0.7907], ["Al", 0.9708, 0.4695, 0.631], ["O", 0.1744, 0.7424, 0.82], ["Hf", 0.3278, 0.0543, 0.7355], ["Al", 0.2668, 0.6292, 0.8466], ["Al", 0.0844, 0.9559, 0.5355], ["O", 0.9456, 0.1774, 0.8882], ["N", 0.9164, 0.1093, 0.8025], ["O", 0.0351, 0.1927, 0.9642], ["O", 0.917, 0.2319, 0.72], ["N", 0.2458, 0.9643, 0.6896], ["N", 0.4805, 0.2477, 0.9511], ["O", 0.6417, 0.8952, 0.8045], ["Al", 0.8525, 0.0045, 0.6863], ["O", 0.8545, 0.9185, 0.8638], ["O", 0.3591, 0.5273, 0.8131], ["O", 0.1038, 0.7271, 0.7288], ["Al", 0.7324, 0.5369, 0.674], ["O", 0.6396, 0.1141, 0.9893], ["O", 0.6635, 0.7711, 0.7085], ["O", 0.377, 0.1955, 0.6892], ["O", 0.8377, 0.8034, 0.5963], ["O", 0.7095, 0.5429, 0.9539], ["O", 0.4614, 0.9539, 0.4808], ["Al", 0.4837, 0.8387, 0.8096], ["Al", 0.9427, 0.9777, 0.7689], ["O", 0.739, 0.6469, 0.7837], ["Al", 0.4451, 0.6847, 0.9032], ["Hf", 0.9757, 0.4948, 0.8461], ["O", 0.9532, 0.612, 0.6047], ["O", 0.107, 0.9733, 0.7895], ["O", 0.249, 0.4816, 0.7287], ["O", 0.9634, 0.7494, 0.9434], ["Al", 0.2909, 0.1654, 0.5263], ["N", 0.4734, 0.2264, 0.859], ["N", 0.6874, 0.1792, 0.7983], ["O", 0.2426, 0.0048, 0.523], ["O", 0.7736, 0.3189, 0.481], ["O", 0.4574, 0.5564, 0.5545], ["O", 0.1516, 0.5187, 0.8569], ["Al", 0.2507, 0.4859, 0.6697], ["O", 0.6584, 0.0169, 0.5543], ["O", 0.2444, 0.3032, 0.901], ["O", 0.6039, 0.4345, 0.8035], ["O", 0.4087, 0.4822, 0.4754], ["O", 0.2419, 0.3102, 0.8094], ["O", 0.5504, 0.5777, 0.8769], ["Al", 0.2823, 0.2174, 0.6445], ["O", 0.3682, 0.8987, 0.9845], ["N", 0.811, 0.4075, 0.6471], ["O", 0.9913, 0.9875, 0.4908], ["O", 0.1479, 0.6122, 0.4521], ["Al", 0.185, 0.4585, 0.9102], ["N", 0.0067, 0.4508, 0.4943], ["O", 0.6076, 0.5247, 0.7139], ["O", 0.4461, 0.8983, 0.5661], ["O", 0.3058, 0.599, 0.9037], ["Al", 0.3233, 0.4075, 0.7748], ["O", 0.1258, 0.6118, 0.9815], ["Al", 0.7037, 0.5848, 0.8994], ["O", 0.7023, 0.2331, 0.5702], ["O", 0.3116, 0.6005, 0.6382], ["O", 0.1677, 0.1737, 0.7457], ["Al", 0.8462, 0.4379, 0.5055], ["O", 0.8464, 0.609, 0.7085], ["O", 0.5292, 0.0527, 0.7285], ["Al", 0.1189, 0.8603, 0.6971], ["Al", 0.0311, 0.722, 0.7924], ["Al", 0.7294, 0.7974, 0.6472], ["Al", 0.9615, 0.8168, 0.8922], ["O", 0.6426, 0.272, 0.7002], ["Al", 0.6131, 0.3824, 0.7441], ["Al", 0.9994, 0.7749, 0.5999], ["O", 0.9625, 0.3317, 0.8129], ["Hf", 0.2303, 0.9234, 0.8317], ["Al", 0.609, 0.8668, 0.5688], ["N", 0.535, 0.7744, 0.9413], ["N", 0.3142, 0.738, 0.4936], ["Al", 0.5167, 0.5561, 0.8221], ["Hf", 0.0921, 0.1799, 0.8067], ["O", 0.5446, 0.1201, 0.6294], ["N", 0.2032, 0.1059, 0.8555], ["O", 0.6325, 0.0235, 0.8922], ["N", 0.1173, 0.1819, 0.6503], ["O", 0.3019, 0.2526, 0.4801], ["Al", 0.3129, 0.2376, 0.8547], ["O", 0.1726, 0.2515, 0.5538], ["O", 0.0051, 0.999, 0.7119], ["Al", 0.3582, 0.8867, 0.5158], ["O", 0.7203, 0.7443, 0.8807], ["N", 0.6244, 0.6019, 0.4666], ["O", 0.6573, 0.724, 0.55], ["O", 0.0828, 0.4938, 0.6737], ["Hf", 0.7943, 0.0977, 0.8572], ["O", 0.0596, 0.0449, 0.5836], ["O", 0.2524, 0.1049, 0.9578], ["O", 0.947, 0.6986, 0.8495], ["O", 0.7661, 0.9259, 0.9581], ["Al", 0.6117, 0.6639, 0.745], ["Al", 0.7913, 0.649, 0.5827], ["Al", 0.6624, 0.8735, 0.9173], ["N", 0.753, 0.5003, 0.5505], ["Al", 0.5712, 0.1834, 0.9048], ["O", 0.8621, 0.3589, 0.9747], ["O", 0.2546, 0.4187, 0.9653], ["O", 0.8586, 0.8449, 0.6778], ["Al", 0.6073, 0.5823, 0.5286], ["O", 0.7827, 0.0024, 0.7373], ["O", 0.781, 0.3918, 0.7536], ["O", 0.1257, 0.1335, 0.4444]]}, "definitions": "The barrier for holes is the channel's valence edge less the insulator's, and that for electrons is the insulator's conduction edge less the channel's. By our own rule, the glass's valence edge passes over one filled level for every 20 anions, which in oxides usually puts it 0.2 to 0.7 eV under the highest, and with nitrogen can put it further. Its conduction edge passes over up to as many empty levels that are spread over fewer than ten atoms.", "run_times": ["r²SCAN and HSE06 on the channel's crystal in our DFT code (8 atoms): 26 s on 16 vCPUs (Intel Xeon).", "melt, quench and vibrations of the glass with PET-MAD, 6 runs (123 atoms): 1,410 to 1,506 s each on 4 vCPUs (Intel Xeon).", "r²SCAN relaxation of the glass in our DFT code, 6 runs (123 atoms): 145 to 904 s each on 16 vCPUs (AMD EPYC, Intel Xeon).", "levels of the glass in our DFT code, once with HSE06 and twice with dielectric-dependent PBE0, 6 runs (123 atoms): 229 to 490 s each on 16 vCPUs (AMD EPYC, Intel Xeon).", "melt and quench of the insulator on the channel with PET-MAD, 10 runs (240 atoms): 1,121 to 1,527 s each on 16 vCPUs (AMD EPYC).", "r²SCAN relaxation of the stack in our DFT code, 10 runs (240 atoms): 83 to 247 s each on 16 vCPUs (AMD EPYC, Intel Xeon)."]}